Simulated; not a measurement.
{"formula": "Ca2FeRhO6", "space_group": "P-1", "property": "surface energy and work function", "of": {"face": "(0 1 0)", "terminations": ["CaO (out of CaO2), with O at 0.43 Å, Fe at 0.54 Å, O at 0.65 Å, CaO2 at 1.10 Å and Rh at 1.68 Å beneath it as cut", "O (out of CaO2), with Rh at 0.53 Å beneath it as cut"]}, "method": {"name": "r²SCAN on a slab", "program": "dft", "known_error": "In our r²SCAN tests on four faces of Fe and Ni, work functions were 0.25 to 1.0 eV too low, and Fe's mean surface energy matched measurement; other magnets' are untested."}, "notes": ["The slab was started in the crystal's magnetic order, and no other was tried at the face.", "The surface stress is rough: in our test on one face of a metal, it went from 0.8 to 1.9 N/m with the mesh and the thickness.", "The moments are sizes, for each element's outermost atoms, however deep those lie. Each is within a sphere whose radius is about 0.4 of its atom's shortest bond, so a change in that bond at the face changes the value by that alone.", "The cut shares one plane's atoms unevenly between the two sides, and a face that ends in a whole plane can have very different values.", "The slab's two sides differ, so its energy and stress are their means, and any pair of numbers is in the order of the terminations.", "The slab's atoms weren't shaken in DFT, so any distortion that orders the orbitals at the face may have been missed. In our tests with a U on six faces whose ions have a choice of orbitals, shaking lowered two surface energies, by 12 and 23%.", "The slab is bare and stoichiometric. A learned potential (PET-OMat) chose its cut and starting positions, from which r²SCAN relaxed it, with its middle held. A reconstruction may have been missed, and no other thickness was tried.", "The remaining notes are on the crystal's structure and ground state.", "Without a U, r²SCAN can turn an insulating oxide or halide with moments into a metal.", "r²SCAN can give a metal moments that are too large, or that the real one lacks, and can choose the wrong order."], "caution": "Some of these results are doubtful; see the notes after them.", "values": {"mean_surface_energy_J_per_m2": 1.17, "work_function_eV": [4.46, 5.47], "mean_tensile_surface_stress_averaged_over_directions_N_per_m": 0.7, "outer_atoms_move_out_from_slab_middle_A": [{"Ca": -0.27, "O": -0.09}, {"O": 1.14}], "moment_within_spheres_of_topmost_atoms_μB": [{"Fe": 2.73, "Rh": 0.71}, {"Fe": 3.44, "Rh": 0.05}], "their_moment_within_spheres_in_the_crystal_μB": [{"Fe": 3.1, "Rh": 0.75}, {"Fe": 3.69, "Rh": 0.75}]}, "structure": {"cell": {"a": 5.351, "b": 5.4, "c": 9.285, "alpha": 74.02, "beta": 73.58, "gamma": 61.05}, "sites": [["Ca", "2i", 0.1319, 0.1226, 0.6137], ["Ca", "2i", 0.3566, 0.3963, 0.8642], ["Fe", "1a", 0, 0, 0], ["Fe", "1h", 0.5, 0.5, 0.5], ["Rh", "2i", 0.2598, 0.2435, 0.2434], ["O", "2i", 0.1188, 0.5844, 0.0908], ["O", "2i", 0.1339, 0.6611, 0.6451], ["O", "2i", 0.2312, 0.0232, 0.1108], ["O", "2i", 0.2967, 0.4522, 0.3716], ["O", "2i", 0.3182, 0.871, 0.8427], ["O", "2i", 0.4041, 0.8905, 0.3914]], "relaxed_in": "r²SCAN", "starting_structure": "a calculated one from the Alexandria database", "slab": {"atoms": 120, "thickness_A": 14.0, "surface_cell": {"a": 9.29, "b": 10.7, "gamma": 73.6}}}, "ground_state": {"method": "r²SCAN", "program": "dft", "energy_above_hull_meV_per_atom": 55, "magnetic_order": "ferrimagnetic", "kind_of_order_is_decided_in_this_method": false}, "notes_on_the_results": {"notes": ["Relaxing moves O atoms by up to 2.0 Å, so the values are of a face that has rearranged, and may no longer end as it was cut.", "Relaxed in a learned potential, the crystal itself gains a little by distorting, which may have lowered this surface energy by up to 0.10 J/m².", "The cut breaks 16.8 Ca–O (2.28 to 2.84 Å), 6.3 Fe–O (1.88 to 2.01 Å) and 4.2 Rh–O (1.96 to 2.01 Å) bonds per nm², besides 6.3 Ca–O (3.00 to 3.01 Å) contacts, for the two new faces together.", "In r²SCAN+U (U = 2.5 eV on Fe) the crystal is a metal. Here it's relaxed and cut without the U, which our slabs keep only for closed shells, or for magnets with a clear gap. The slab's d or f electrons may still have settled in other orbitals than the crystal's, which isn't checked directly.", "The remaining notes are on the crystal's structure and ground state.", "The crystal's relaxation began in space group R-3 with 10 atoms in the primitive cell, and didn't keep that symmetry.", "Another structure of this formula, one from Alexandria in space group P2_1/c, lies 17 meV per atom below the crystal.", "The magnetic order is undecided, since the states that were compared may fill their orbitals differently.", "The ground state leaves out spin–orbit coupling, which is strong on Rh, and can change or remove the moments, and with them the order and any gap."]}, "run_times": {"this_property": ["The learned potential PET-OMat, first guess at the structure, which DFT may not use (40 atoms): 9 s on 4 vCPUs (AMD EPYC).", "The learned potential PET-OMat, screening and relaxations of candidate slabs, 6 runs: from 10 s (at most 96 atoms) to 9.8 min (at most 157 atoms, 9 faces) on 16 vCPUs, summing to 22 min.", "r²SCAN relaxation in a fixed cell, 4 runs (spin-polarised, cell with vacuum): from 3.3 min (80 atoms, 28 k-points, 7 steps) to 12 min (120 atoms, 16 k-points, 10 steps) on 16 vCPUs, summing to 28 min.", "r²SCAN single point, 7 runs (spin-polarised): from 2.3 min (40 atoms, 504 k-points) to 12 min (80 atoms, 40 k-points, cell with vacuum) on 16 vCPUs, summing to 40 min.", "Together these used 24 vCPU-hours.", "These runs were for 4 cuts of its faces together."]}}